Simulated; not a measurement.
{"fragment": "SiH3N(CH3)2", "formula": "SiC2H9N", "face": "C54-TiSi₂(111)", "about": "Part of a network of reactions for the thermal atomic layer deposition of TiSi2 on itself. The slab was cut from the crystal at rev-vdW-DF2's lattice (a = 4.805, b = 8.267, c = 8.541 Å), and is 6.9 Å thick, with its lowest 42% of atoms held and Si outermost. In rev-vdW-DF2 it had the lowest surface energy of 26 endings of 9 low-index faces that aren't polar, each in its smallest cell, at chemical potentials midway between those of the film's equilibria with its two neighbouring solids. In rev-vdW-DF2's tests of this slab with Cl, CO and an adatom, a finer k-mesh than the energies' moved an energy of adsorption by up to 0.01 eV (1.1%), a wider cell (where the site was the same) by 0.006 eV (0.5%), and more held layers by 0.04 eV (3.5%), where the percentages are of those energies' mean size. The film is taken to be this form of the crystal, though it may grow in another, or be amorphous.", "method": "Plane-wave PAW DFT. rev-vdW-DF2 made the structures and vibrations, from starts that learned potentials proposed, and r²SCAN+rVV10, optB88-vdW and RPBE are single points on those structures. optB88-vdW is close kin to rev-vdW-DF2, so their agreement shows little, and RPBE has no dispersion, so it binds large fragments too weakly. A star marks what is adsorbed. Each fragment is alone in its cell on a clean face, where a film that grows is crowded and rough. Energies are electronic, with no zero-point energy unless they say so. The slab is Ti24Si48, with its lowest 30 atoms held, in a cell of 1.36 nm² by 25 Å, with a dipole correction. Its k-mesh is 2×2 shifted for structures and 3×3 for energies, which are extrapolated from a Gaussian smearing of 0.2 eV. Each energy had a search for lower electronic states. rev-vdW-DF2's also tested for a magnet, and the other methods have spin only where it found one. Free molecules and solids were relaxed in rev-vdW-DF2 too, in cells and meshes of their own, and each method has one cutoff for them and the slab. Atoms count as bonded within 1.22 times the sum of their covalent radii plus 0.1 Å, and hollows of different stacking aren't told apart. Wavenumbers are with the slab held still, so by the reduced mass the stretch of a bond to one of its atoms is too low, by up to about half where that atom is much the lighter.", "search": "The learned potential PET-MAD relaxed 112 starts, which were made by bringing the free molecule down onto the face, and as that could put its centre on the slab, 48 more that were docked. It then tried 64 changes to the lowest. Another learned potential relaxed 144 more starts. DFT relaxed 5 of the proposed structures.", "known_errors": ["Against 9 binding energies of H, O and small molecules on Ru, Rh and Ir, derived from measurements, the mean absolute error was 0.33 eV (29% of the mean size) in rev-vdW-DF2, 0.49 (43%) in r²SCAN+rVV10, 0.33 (29%) in optB88-vdW and 0.29 (25%) in RPBE. In rev-vdW-DF2, all of them were too strong. RPBE's error is mostly that of NH₃ and two alkanes, which it binds too weakly or not at all. In rev-vdW-DF2, 7 differences between them of over 0.2 eV (0.61 on average) were 25% off, and 100% had the right sign. So rev-vdW-DF2 missed our pass mark (0.2 eV and 25%, with differences under 50% off and 85% right in sign). Trends between faces are barely tested. No measured case had a halogen, a precursor or a large ligand, or was on Mo or a compound.", "A random 75 early fragments were searched again, about three times as hard and from another seed. In rev-vdW-DF2 that found a state over 0.1 eV lower (3% of a mean formation energy) in 6 of them, by at most 0.8 eV. The larger ones among them had had about 50 to 65 starts on PET-MAD, where later ones have 112."], "first_starts_that_became_something_else_on_PET-MAD": {"SiH2N(CH3)2* + H*": 8}, "adsorption_energy_eV": {"reaction": "SiH3N(CH3)2(g) → SiH3N(CH3)2*", "rev-vdW-DF2": -1.03, "r²SCAN+rVV10": -1.1, "optB88-vdW": -0.96, "RPBE": -0.02, "range": "1.08 eV, 139% of their mean size (0.14 eV without RPBE)", "signs": "too near zero to tell"}, "formation_energy_eV": {"reaction": "2 CH4(g) + NH3(g) + SiH4(g) → SiH3N(CH3)2* + 3 H2(g)", "rev-vdW-DF2": 0.59, "r²SCAN+rVV10": 0.75, "optB88-vdW": 0.62, "RPBE": 2.11, "range": "1.52 eV, 149% of their mean size (0.16 eV without RPBE)", "signs": "agree"}, "desorption": {"about": "Whole, by detailed balance with an ideal gas, assuming that every collision sticks with no barrier, on 15 sites a nm². It may react sooner. The adsorbate's atoms vibrate harmonically on a rigid slab, with imaginary modes and those under 50 cm⁻¹ raised to that, which understates the entropy of what is loosely bound.", "°C": [200, 300, 400], "rev-vdW-DF2_zero_point_change_on_adsorbing_eV": 0.01, "free_energy_of_adsorption_at_10_Pa_eV": {"rev-vdW-DF2": [0.34, 0.63, 0.9], "r²SCAN+rVV10": [0.27, 0.55, 0.83], "optB88-vdW": [0.42, 0.7, 0.98]}, "log10_rate_constant_per_s": {"rev-vdW-DF2": [7.6, 9.4, 10.7], "r²SCAN+rVV10": [6.8, 8.8, 10.1], "optB88-vdW": [8.4, 10.1, 11.2], "range": [1.6, 1.3, 1.1]}, "unbound_at_this_structure_or_too_weakly_bound_for_a_rate_in": ["RPBE"]}, "in_rev-vdW-DF2": {"bonded": "N to 1 Si; Si to 1 Si and 1 Ti; H to 1 Ti", "bonds_to_the_slab_Å": {"N5–Si(s)": [1.97], "Si10–Si(s)": [2.56], "Si10–Ti(s)": [2.65], "H12–Ti(s)": [1.82]}, "own_bonds_Å": {"C1–N5": 1.48, "N5–C6": 1.48, "N5–Si10": 1.89, "Si10–H11": 1.5, "Si10–H12": 1.75, "Si10–H13": 1.5}, "bader_charge_e": -0.58, "bader_charges_e": {"C1": 0.3, "N5": -1.52, "C6": 0.29, "Si10": 2.02}, "work_function_eV": {"clean": 4.68, "with_it": 4.01}, "d_band_centre_of_the_bonded_atoms_when_clean_eV": 1.13, "largest_move_of_a_slab_atom_Å": 0.23, "wavenumbers_cm-1": "52 71 97 183 193 232 242 268 286 331 414 438 475 529 752 779 832 881 893 1024 1074 1117 1142 1215 1388 1413 1421 1430 1439 1447 1454 2099 2113 2916 2923 2986 2989 3013 3021", "poses_and_their_eV_above_it_on_the_structures_mesh": [["N to 1 Si; Si to 1 Si and 1 Ti; H to 1 Ti", 0.0], ["N to 1 Si", 0.17]], "structure_Å": "C1 0.00 0.00 2.80; H2 -0.78 -0.77 2.69; H3 -0.39 0.95 2.40; H4 0.24 0.13 3.87; N5 1.21 -0.40 2.06; C6 1.76 -1.68 2.57; H7 1.01 -2.48 2.44; H8 2.66 -1.95 2.00; H9 2.02 -1.58 3.63; Si10 2.47 0.97 1.73; H11 1.90 2.09 2.56; H12 3.45 1.95 0.65; H13 3.66 0.40 2.44; Si(s) 0.96 -0.31 0.12; Ti(s) 2.55 1.50 -0.86"}, "doubts": ["Some of these results are doubtful; see the notes after them."], "notes_on_the_results": {"doubts": ["In DFT 1 of its 5 starts didn't stay whole, and the lowest of those became SiH2N(CH3)2* + H*, so this minimum may be a high and short-lived one, whose energy is no guide to how strongly the face binds it."]}, "run_times": ["a search for a fragment's poses with the learned potential PET-MAD (85 atoms): 1,448 s on 16 vCPUs (AMD EPYC).", "relaxations with a learned potential, and not DFT (85 atoms): 24 s on one shared H100.", "rev-vdW-DF2 relaxation of a slab, 6 runs (72 to 85 atoms): 25 to 353 s each on 16 vCPUs (AMD EPYC).", "rev-vdW-DF2 single point on a slab, with a search for lower electronic states, 3 runs (72 to 85 atoms): 14 to 338 s each on 16 vCPUs (AMD EPYC).", "r²SCAN+rVV10 single point on a slab, with a search for lower electronic states, 2 runs (72 to 85 atoms): 85 to 158 s each on 16 vCPUs (AMD EPYC).", "optB88-vdW single point on a slab, with a search for lower electronic states, 2 runs (72 to 85 atoms): 27 to 66 s each on 16 vCPUs (AMD EPYC).", "RPBE single point on a slab, with a search for lower electronic states, 2 runs (72 to 85 atoms): 19 to 47 s each on 16 vCPUs (AMD EPYC).", "rev-vdW-DF2 force constants of an adsorbate by finite differences in the DFT code, 3 runs (85 atoms): 382 to 517 s each on 16 vCPUs (AMD EPYC)."]}